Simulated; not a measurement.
{"formula": "ZrTiCo2Sb2", "space_group": "Pm", "property": "orbital make-up of the electronic states", "method": {"name": "r²SCAN, with Löwdin's projections of the states", "program": "our DFT code", "known_error": "In our tests on 61 crystals, our DFT code and VASP agreed within 0.05 eV on a centre and 1 point on a share nine times in ten, but another choice of orbitals often changes a share by 10 to 60% of itself, and typically moves a centre by 0.1 eV, or by 0.3 for an early metal's d and 0.7 for a metal's p."}, "notes": ["Our DFT code projects the states on free atoms' orbitals, made orthogonal by Löwdin's method, and our own script averages over energy, so counts and shares are approximate.", "A shell's centre is the mean energy of the middle 80% of its filled states, over all its element's atoms, and its marks are the means around their 10% and 90% points. Its count includes its share of the bonds, so a formally empty shell has one too.", "Energies are from the valence-band top, and states are counted down to −12 eV, or −17 for Zr 4d, Ti 3d, Sb 5s and Sb 5p. A shell may have gaps between its marks, so its centre is a mean and needn't be a level. Weight in a distant band can pull a mark far out, and the centre too.", "The shares of the highest filled and the lowest empty state are means over any states that are degenerate with them. Those within 0.3 eV can differ, since a flatter band nearby can outweigh that state.", "The rest of the states lies in shells that aren't named, such as most elements' outer s, or in no orbital, as between the atoms. Most metals' empty p shells aren't projected on, so their neighbours' counts and shares take in part of that weight.", "These states are calculated without spin–orbit coupling, which would split Sb 5p.", "The remaining notes are on the crystal's structure and ground state.", "r²SCAN puts the magnetic metals Cr, Fe and Co too low in energy beside many of their compounds, so one that has been made can seem unstable, most of all where that element is among its competing phases."], "caution": "The crystal's structure or ground state is in some doubt; see the notes after the results.", "structure": {"cell": {"a": 8.437, "b": 4.217, "c": 12.649, "beta": 109.44}, "sites": [["Zr", "1a", 0, 0, 0], ["Zr", "1a", 0.2504, 0, 0.5011], ["Zr", "1a", 0.501, 0, 0.0018], ["Zr", "1b", 0.3755, 0.5, 0.2513], ["Ti", "1a", 0.7531, 0, 0.5036], ["Ti", "1b", 0.1244, 0.5, 0.75], ["Ti", "1b", 0.6268, 0.5, 0.7515], ["Ti", "1b", 0.8774, 0.5, 0.2538], ["Co", "1a", 0.06, 0, 0.6284], ["Co", "1a", 0.3136, 0, 0.1259], ["Co", "1a", 0.569, 0, 0.628], ["Co", "1a", 0.8143, 0, 0.1306], ["Co", "1b", 0.1811, 0.5, 0.3751], ["Co", "1b", 0.4369, 0.5, 0.8709], ["Co", "1b", 0.695, 0.5, 0.3806], ["Co", "1b", 0.9343, 0.5, 0.8706], ["Sb", "1a", 0.12, 0, 0.2513], ["Sb", "1a", 0.3756, 0, 0.75], ["Sb", "1a", 0.6344, 0, 0.2569], ["Sb", "1a", 0.8742, 0, 0.7485], ["Sb", "1b", 0.2483, 0.5, 0.9961], ["Sb", "1b", 0.5089, 0.5, 0.505], ["Sb", "1b", 0.7507, 0.5, 0.0016], ["Sb", "1b", 0.9969, 0.5, 0.5039]], "relaxed_in": "r²SCAN", "starting_structure": "a calculated one from the Open Quantum Materials Database"}, "values": {"filled_shells": {"Zr 4d": {"electrons_per_atom": 3.2, "centre_eV": -2.02, "lower_mark_eV": -5.9, "upper_mark_eV": -0.4}, "Ti 3d": {"electrons_per_atom": 2.9, "centre_eV": -1.42, "lower_mark_eV": -4.3, "upper_mark_eV": -0.3}, "Co 3d": {"electrons_per_atom": 8.1, "centre_eV": -1.25, "lower_mark_eV": -2.9, "upper_mark_eV": -0.5}, "Sb 5s": {"electrons_per_atom": 1.5, "centre_eV": -9.88, "lower_mark_eV": -10.6, "upper_mark_eV": -7.5}, "Sb 5p": {"electrons_per_atom": 3.7, "centre_eV": -3.37, "lower_mark_eV": -5.1, "upper_mark_eV": -0.9}}, "shares_within_0.3_eV_of_the_valence_band_top_percent": {"Co 3d": 43, "Ti 3d": 23, "Zr 4d": 16, "Sb 5p": 11, "the rest": 7}, "shares_within_0.3_eV_of_the_conduction_band_bottom_percent": {"Co 3d": 48, "Ti 3d": 25, "Zr 4d": 15, "Sb 5p": 10, "the rest": 3}, "shares_of_the_highest_filled_state_percent": {"Co 3d": 63, "Sb 5p": 11, "Ti 3d": 10, "Zr 4d": 9, "the rest": 7}, "shares_of_the_lowest_empty_state_percent": {"Co 3d": 56, "Zr 4d": 17, "Ti 3d": 16, "Sb 5p": 9, "the rest": 2}}, "ground_state": {"method": "r²SCAN", "program": "our DFT code", "energy_above_hull_meV_per_atom": 14, "magnetic_order": "none"}, "notes_on_the_results": {"notes": ["The remaining notes are on the crystal's structure and ground state.", "Without spin–orbit coupling, a narrow gap in r²SCAN of a compound of Sb, Te, Hg or Tl can be too wide as well as too narrow."]}, "run_times": {"this_property": ["Our DFT code, r²SCAN single point with density of states (24 atoms, 72 k-points, 455-point k-mesh for the density of states): 3.8 min on 16 vCPUs (AMD EPYC)."]}}